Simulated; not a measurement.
{"formula": "Li3RhH4", "space_group": "Cmcm", "property": "Seebeck coefficient against doping and temperature", "of": {"carriers": "electrons"}, "method": {"name": "Boltzmann equation at a constant relaxation time, on HSE06's bands with spin–orbit coupling, as our own script fitted them to its levels and r²SCAN's", "program": "The DFT code and BoltzTraP2 26.3.1", "known_error": "In our tests on 16 doped crystals with gaps under 1 eV in r²SCAN, it missed 66 measured coefficients by 20 μV/K in the median, and nine in ten by under 70. Our checks add no k-points between the lines that a note describes, so a value can occasionally be off by several times what they show, above all where many bands cross near an edge, as in a supercell."}, "notes": ["Each mass is that of one parabolic band with as many electrons and the same conductivity or Seebeck coefficient. Those are of the electrons alone, and count the undoped crystal's own among them.", "While one sign of carrier conducts, the coefficient depends on how the relaxation time changes with energy, and not on its length. The second set of values has scattering in proportion to the density of states, which in doped crystals missed measurements by more, nearly always falling short, and sometimes had the wrong sign.", "Doping only moves the Fermi level in the static crystal's bands, which is crude at 10²¹ per cm³. Phonon drag and polarons are left out, and whether the crystal can be so doped or so heated isn't calculated."], "caution": "Some of these results are doubtful; see the notes after them.", "values": {"net_doping_per_cm3": [1e+18, 1e+19, 1e+20, 1e+21], "seebeck_coefficient_microvolt_per_K": {"300 K": [-463, -270, -111, -41], "600 K": [-571, -374, -193, -77], "900 K": [-455, -439, -253, -106]}, "seebeck_coefficient_with_scattering_by_density_of_states_microvolt_per_K": {"300 K": [-405, -214, -65, -3], "600 K": [-498, -301, -122, -28], "900 K": [-502, -359, -172, -58]}, "seebeck_coefficient_by_axis_microvolt_per_K": {"a": {"300 K": [-465, -272, -114, -42], "600 K": [-574, -378, -197, -79], "900 K": [-432, -442, -257, -109]}, "b": {"300 K": [-456, -262, -102, -25], "600 K": [-554, -358, -176, -51], "900 K": [-583, -416, -227, -76]}, "c": {"300 K": [-450, -256, -98, -50], "600 K": [-553, -357, -178, -82], "900 K": [-577, -428, -242, -106]}}, "conductivity_over_relaxation_time_1e18_per_ohm_m_s": {"300 K": [0.096, 0.96, 9.2, 70], "600 K": [0.09, 0.9, 8.7, 67], "900 K": [0.11, 0.82, 8.0, 65]}, "conductivity_over_relaxation_time_by_axis_1e18_per_ohm_m_s": {"a": {"300 K": [0.23, 2.3, 23, 180], "600 K": [0.22, 2.2, 22, 170], "900 K": [0.29, 2.1, 20, 170]}, "b": {"300 K": [0.037, 0.36, 3.3, 18], "600 K": [0.032, 0.31, 2.9, 17], "900 K": [0.033, 0.26, 2.4, 16]}, "c": {"300 K": [0.022, 0.21, 1.8, 11], "600 K": [0.018, 0.18, 1.6, 11], "900 K": [0.019, 0.15, 1.4, 11]}}, "undoped_seebeck_coefficient_microvolt_per_K": {"600 K": -160, "900 K": -93}, "undoped_seebeck_coefficient_with_scattering_by_density_of_states_microvolt_per_K": {"600 K": -729, "900 K": -435}, "undoped_seebeck_coefficient_by_axis_microvolt_per_K": {"a": {"600 K": -71, "900 K": -35}, "b": {"600 K": -862, "900 K": -598}, "c": {"600 K": -740, "900 K": -531}}, "undoped_conductivity_over_relaxation_time_1e18_per_ohm_m_s": {"600 K": 0.0017, "900 K": 0.073}, "undoped_conductivity_over_relaxation_time_by_axis_1e18_per_ohm_m_s": {"a": {"600 K": 0.0046, "900 K": 0.2}, "b": {"600 K": 0.00039, "900 K": 0.015}, "c": {"600 K": 0.00023, "900 K": 0.0089}}, "undoped_carriers_of_each_sign_per_cm3": {"600 K": 1.2e+16, "900 K": 5.3e+17}, "fermi_level_above_the_conduction_band_bottom_eV": {"300 K": [-0.07, -0.01, 0.09, 0.32], "600 K": [-0.21, -0.08, 0.06, 0.31], "900 K": [-0.35, -0.19, 0.01, 0.29]}, "conductivity_mass_in_electron_masses": {"300 K": [0.29, 0.29, 0.31, 0.41], "600 K": [0.31, 0.31, 0.32, 0.42], "900 K": [0.34, 0.34, 0.35, 0.43]}, "seebeck_mass_in_electron_masses": {"300 K": [0.79, 0.8, 0.88, 1.4], "600 K": [0.91, 0.92, 0.98, 1.3], "900 K": [1.0, 1.0, 1.1, 1.3]}, "highest_power_factor_over_relaxation_time_1e10_W_per_m_K2_s": {"300 K": 12, "600 K": 41, "900 K": 75}, "doping_at_that_power_factor_per_cm3": {"300 K": 1e+21, "600 K": 7e+20, "900 K": 7e+20}, "seebeck_coefficient_at_that_power_factor_microvolt_per_K": {"300 K": -41, "600 K": -92, "900 K": -126}, "with_a_coefficient_of_at_least_100_microvolt_per_K": {"highest_power_factor_over_relaxation_time_1e10_W_per_m_K2_s": {"300 K": 12, "600 K": 41}, "doping_at_that_power_factor_per_cm3": {"300 K": 1e+20, "600 K": 5e+20}, "seebeck_coefficient_at_that_power_factor_microvolt_per_K": {"300 K": -100, "600 K": -101}}, "gap_of_these_bands_eV": 1.0}, "structure": {"cell": {"a": 3.743, "b": 8.901, "c": 8.793}, "sites": [["Li", "4c", 0, 0.0099, 0.25], ["Li", "8f", 0, 0.3373, 0.0699], ["Rh", "4c", 0, 0.7015, 0.25], ["H", "8f", 0, 0.1691, 0.6132], ["H", "8f", 0, 0.4362, 0.6232]], "relaxed_in": "r²SCAN", "starting_structure": "a calculated one from the Materials Project"}, "ground_state": {"method": "r²SCAN", "program": "dft", "energy_above_hull_meV_per_atom": 0, "magnetic_order": "none"}, "notes_on_the_results": {"notes": ["The bands are r²SCAN's, corrected by a fit to HSE06's own levels at 50 k-points. Near the edges the fit misses a point that is left out of it by about 2 meV, on average.", "The bands have a gap of 1.00 eV, against a gap of 0.53 eV in r²SCAN with spin–orbit coupling.", "Within 0.3 eV of their bottom, the conduction bands have minima at a point near k = (0.56, 0.01, 0) (2 valleys) and at a point near k = (0.53, 0.01, 0.5) (2 valleys, 0.24 eV higher). Here k is in the reciprocal axes of the conventional cell. Valleys with a barrier of under 15 meV between them count as one. Where two bands cross, the interpolation can make the crossing look like a valley.", "The sums count the calculated bands' states within 1.2 eV of the band edges, with BoltzTraP2's limit on the Fermi function's argument (fd._FD_XMAX) set to 60. For the second set, our script finds the mean squared velocity at each energy in bins of 0.005 meV, on up to eight randomly shifted k-meshes.", "BoltzTraP2 interpolated the bands from 518 k-points that symmetry leaves distinct, and misses further points near the edges by about 2 meV. The crystal's lattice planes lie up to 8.8 Å apart, so each k-point near a band edge was put on a line of 16 across the zone, at right angles to those planes. As a check, the sums were repeated with lines of half as many, and with a Fourier series that is smoother from one line to the next, each time with other random shifts. That changes the given tables of Seebeck coefficients and conductivities by 2% or less, with a coefficient's size taken as at least 86 μV/K and at most 500.", "The undoped crystal's own electrons and holes change the coefficient by 10 μV/K or more up to 10¹⁸ per cm³ at 900 K, and the second set's often at heavier doping and lower temperature too. Those values hang on the gap, and on giving electrons and holes the same relaxation time.", "The undoped values hang on the gap, and the coefficient above all on the assumption that electrons and holes have the same relaxation time. At 600 K they hold only for a perfect crystal, since a real one's defects can outnumber so few carriers. At 300 K so few carriers cross the gap that they aren't given.", "The values without an axis are for grains of all orientations side by side. It can conduct under 5% as well along c as it does at best, so the coefficient there is of little use, and a few carriers of the other sign can set it.", "The highest power factor is sought among the dopings of 10¹⁷ to 10²¹ per cm³ that give the coefficient the carriers' own sign, and leave the Fermi level within 0.5 eV of the gap. At 300 K it is still rising at one of those limits. At 300 and 600 K its coefficient is under 100 μV/K in size, so the carriers' own conduction of heat would leave a poor thermoelectric.", "The remaining notes are on the crystal's structure and ground state.", "At its size, the gap in r²SCAN is typically 20 to 40% too narrow, by our tests, and can be under half the real one."]}, "run_times": {"this_property": ["r²SCAN+SOC single point with band energies, 8 runs (16 atoms, 144 k-points): from 7 s (bands at 4 k-points) to 19 s (bands at 131 k-points) on 16 vCPUs (AMD EPYC), summing to 1.8 min.", "Gaussian-process model of a hybrid's correction to the bands, 3 runs: 2 s each on 4 vCPUs (AMD EPYC), summing to 6 s.", "HSE06+SOC single point with band energies, 2 runs (16 atoms, 81 k-points, light settings): 54 s (bands at 12 k-points) and 83 s (bands at 18 k-points) on 16 vCPUs (AMD EPYC).", "r²SCAN+SOC single point with band energies (16 atoms, 144 k-points, bands at 126 k-points): 26 s on 16 vCPUs (Intel Xeon).", "BoltzTraP2, band interpolation and Boltzmann transport, 3 runs (16 atoms, 4 bands): from 9 s to 13 s (both of those: 518 irreducible k-points) on 4 vCPUs (AMD EPYC), summing to 34 s.", "BoltzTraP2, band interpolation and search for valleys (16 atoms, 4 bands, 398 irreducible k-points): 6 s on 4 vCPUs (AMD EPYC).", "Together these used 76 vCPU-minutes."]}}